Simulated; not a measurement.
{"formula": "VN", "space_group": "I4_1md", "property": "electronic permittivity and Born charges", "method": {"name": "HSE06 perturbation theory, with the ions held, on the structure from r²SCAN", "program": "our DFT code", "known_error": "In our tests of HSE06 on 19 crystals without moments, the electronic permittivity was typically 2% from the measured one, and at worst 35% too low."}, "notes": ["The indices and the reflectance, at normal incidence, hold well below the gap and above the vibrations, and the polarisability is by Clausius and Mossotti's relation. A single permittivity is a mean over directions, and the single index and the reflectance follow from the mean electronic permittivity. The principal indices are listed lowest first, and the birefringence is their spread.", "Tensors have x along a and y in the plane of a and b, and a Born tensor is that of the atom at its site's listed position, with a row for each direction of the field.", "The structure's stability wasn't tested in HSE06."], "caution": "Some of these results are doubtful; see the notes after them.", "structure": {"cell": {"a": 2.672, "c": 9.495}, "sites": [["V", "4a", 0, 0, 0], ["N", "4a", 0, 0, 0.4177]], "relaxed_in": "r²SCAN", "starting_structure": "a guess, made by putting other elements into a known structure and scaling its cell"}, "values": {"electronic_permittivity": 31.0, "refractive_index": 5.56, "principal_refractive_indices": [5.43, 5.629, 5.629], "birefringence": 0.2, "reflectance_below_the_gap": 0.483, "electronic_polarisability_Å3_per_formula_unit": 3.68, "electronic_permittivity_tensor": [[31.7, 0, 0], [0, 31.7, 0], [0, 0, 29.5]], "born_charges_e": [{"site": "V", "mean": 1.84, "tensor": [[1.77, 0, 0], [0, 3.41, 0], [0, 0, 0.33]]}, {"site": "N", "mean": -1.84, "tensor": [[-1.68, 0, 0], [0, -3.51, 0], [0, 0, -0.33]]}]}, "ground_state": {"method": "r²SCAN", "program": "our DFT code", "energy_above_hull_meV_per_atom": 26, "magnetic_order": "none"}, "repeats": [{"of": "the electrons' response", "report": ["Electronic permittivity: no result. In HSE06 the least direct gap is only 0.65 eV, and under 1 eV VASP's response needs more k-points than we give it time for."]}], "notes_on_the_results": {"notes": ["Where the gap without exact exchange is narrow or closed, as it is here, HSE06's electronic permittivity can be far off.", "The remaining notes are on the crystal's structure and ground state.", "The crystal lies 26 meV per atom above another structure of this formula, one from the Materials Project in space group P-6m2.", "In r²SCAN, a gap as narrow as this crystal's is often half the real one, or less."]}, "run_times": {"this_property": ["Our DFT code, HSE06 single point (4 atoms, 243 k-points): 6 s on 16 vCPUs (AMD EPYC).", "Our DFT code, HSE06 DFPT permittivity and Born charges with their ground state (4 atoms, 243 k-points, 2,592-point non-uniform k-mesh for the field's response in a reduced basis, 5×5×5 k-mesh for the exact exchange in that response): 5.2 min on 32 vCPUs (AMD EPYC).", "Together these used 2.8 vCPU-hours."]}}